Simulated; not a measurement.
{"formula": "RbAcSiO4", "space_group": "P2_1/m", "property": "refractive index and optical absorption", "method": {"name": "r²SCAN by independent particles, moved to HSE06's gap, without excitons, local fields, phonons or spin–orbit coupling", "program": "dft", "known_error": "In our tests on 54 crystals with direct gaps over 1.2 eV, it missed the refractive index measured below the gap by 3% on average, while Abbe numbers were about a quarter too high, and absorption near the edge was often only half the measured."}, "notes": ["The remaining notes are on the crystal's structure and ground state.", "The gap in r²SCAN is typically 20 to 30% too narrow, by our tests."], "structure": {"cell": {"a": 6.092, "b": 5.642, "c": 7.731, "beta": 103.39}, "sites": [["Rb", "2e", 0.2221, 0.25, 0.4374], ["Ac", "2e", 0.26, 0.25, 0.941], ["Si", "2e", 0.7298, 0.25, 0.8241], ["O", "2e", 0.8829, 0.25, 0.0313], ["O", "2e", 0.904, 0.25, 0.694], ["O", "4f", 0.4382, 0.5204, 0.1954]], "relaxed_in": "r²SCAN", "starting_structure": "a calculated one from the Alexandria database"}, "values": {"refractive_index_at_long_wavelengths": 1.67, "electronic_permittivity": 2.79, "refractive_index_at_589_nm": 1.69, "refractive_index_at_589_nm_by_polarisation": {"nearly perpendicular to the ab plane": 1.67, "along b": 1.67, "at 4° from a": 1.71}, "birefringence_at_long_wavelengths": 0.035, "birefringence_at_589_nm": 0.036, "abbe_number": 58, "onset_of_direct_absorption_at_1_per_μm_eV": 6.27, "onset_above_band_gap_eV": 0.51, "onset_of_direct_absorption_at_10_per_μm_eV": 7.23, "direct_absorption_at_589_nm_per_μm": 0, "efficiency_of_an_ideal_solar_cell_0.5_μm_thick_by_direct_absorption_percent": 0.0}, "ground_state": {"method": "r²SCAN", "program": "dft", "energy_above_hull_meV_per_atom": 29, "magnetic_order": "none"}, "notes_on_the_results": {"notes": ["Every transition is moved up by 0.93 eV, which makes the least direct gap 5.84 eV, as in HSE06. The band gap in HSE06 is 5.77 eV, and without phonons nothing is absorbed between the two.", "The transition across r²SCAN's least direct gap, at Γ, is weak: its Kane energy 2|p|²/m is 0.34 eV, as a mean over polarisations. The first transition at that point whose mean Kane energy is 1 eV or more lies 0.81 eV higher.", "Direct absorption that is under 1 per μm, but can still matter in a thick piece, begins at the least direct gap of 5.84 eV.", "Some polarisation reaches 1 per μm at 6.10 eV, and at 6.63 eV all of them do, a spread of 0.53 eV. The first polarisation lies along b and the last nearly perpendicular to the ab plane, 90° apart.", "Up to 13 eV, the mean ε₂, smoothed by 0.1 eV, has peaks of 3.2 at 9.2 eV and 3.3 at 11.0 eV.", "The onsets share the error of HSE06's gap. In our tests on crystals other than halides to which it gave 4 to 6 eV, HSE06 missed 14 measured band gaps by 0.4 eV on average, nearly always too narrow, and 28 edges of absorption by as much, either way."]}, "run_times": {"this_property": ["HSE06 single point with band energies (14 atoms, 24 k-points, bands at 6 k-points): 32 s on 16 vCPUs (Intel Xeon).", "r²SCAN single point with independent-particle optics, 2 runs (14 atoms, 72 k-points): 41 s (1 k-point for the optics, 55 empty bands) and 8.7 min (76 empty bands, k·p interpolation between the k-points) on 4 vCPUs (Intel Xeon).", "Together these used 46 vCPU-minutes."]}}